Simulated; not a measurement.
{"material": "amorphous Al₅₆Hf₃₉Ti₅ oxide", "nominal_atomic_percent": {"Al": 20.59, "Hf": 14.34, "O": 63.24, "Ti": 1.84}, "how_its_cells_were_made": "The learned potential PET-MAD-S 1.6 cooled 6 melts of about 99 atoms (starting temperature 3700 to 4300 K) at 82 to 94 K/ps, with its pressure corrected to DFT's, to 45% of their starting temperature, and then to 300 K in a few ps. VASP, in r²SCAN+rVV10 without spin, then relaxed each glass's atoms and volume at 0 K. Springs kept the hot anions from pairing. So fast a quench leaves more disorder than a real glass has, and the composition may really crystallise or unmix.", "cell": "Number 4 of 6. One cell's values scatter about the glass's.", "atoms_in_the_cell": {"Al": 22, "Hf": 15, "O": 65, "Ti": 1}, "structure": {"method": "A learned potential's quench, last relaxed in r²SCAN+rVV10 by our DFT code.", "cubic_cell_side_angstrom": 10.439, "positions_angstrom": {"Al": [[6.9, 10.17, 3.15], [10.19, 4.42, 6.89], [6.6, 7.8, 6.02], [5.59, 2.61, 4.25], [5.24, 10.4, 0.4], [0.8, 7.88, 3.11], [9.42, 4.0, 3.72], [7.03, 4.4, 10.06], [2.48, 2.38, 3.95], [6.69, 4.82, 6.72], [6.85, 10.36, 8.51], [4.39, 5.62, 5.28], [9.11, 6.25, 5.16], [6.75, 2.37, 1.37], [8.88, 9.15, 1.71], [3.38, 8.52, 5.64], [1.47, 5.5, 4.43], [4.69, 8.13, 3.35], [1.51, 7.14, 7.86], [5.63, 10.33, 5.84], [2.44, 0.85, 6.73], [4.26, 4.42, 0.22]], "Hf": [[6.19, 7.55, 0.64], [4.73, 6.76, 8.33], [9.6, 2.74, 9.45], [9.29, 6.02, 1.07], [2.99, 10.41, 2.42], [8.67, 6.68, 8.34], [6.43, 5.22, 3.23], [5.08, 2.43, 8.11], [2.34, 7.5, 0.32], [1.63, 4.58, 1.54], [10.32, 0.85, 3.96], [8.1, 1.78, 6.23], [2.39, 2.08, 10.02], [10.31, 9.93, 8.97], [10.31, 8.88, 5.95]], "O": [[10.01, 4.39, 2.13], [6.35, 9.25, 9.9], [8.8, 4.91, 9.55], [0.25, 7.04, 4.75], [1.84, 8.06, 6.41], [10.4, 4.66, 5.11], [9.48, 8.45, 7.84], [0.12, 6.08, 7.6], [9.26, 0.2, 5.62], [0.94, 10.3, 7.16], [1.23, 3.67, 7.58], [6.78, 6.7, 7.65], [1.87, 3.94, 3.52], [5.7, 1.07, 9.45], [4.06, 1.71, 3.61], [8.16, 7.29, 10.22], [6.73, 3.32, 5.66], [0.58, 1.27, 9.56], [4.69, 9.15, 1.79], [7.33, 5.4, 1.31], [3.86, 10.25, 6.21], [3.13, 3.26, 1.11], [3.5, 0.59, 0.55], [6.48, 0.94, 4.55], [8.36, 5.42, 3.81], [0.71, 6.2, 0.35], [8.52, 0.67, 8.44], [8.5, 5.28, 6.62], [6.67, 9.35, 6.98], [3.75, 2.75, 6.52], [4.84, 5.07, 6.98], [5.7, 3.45, 0.47], [8.73, 0.05, 2.91], [1.38, 8.32, 9.19], [5.65, 5.72, 9.91], [4.21, 7.86, 9.96], [0.8, 3.5, 10.4], [1.59, 1.56, 5.24], [3.8, 7.07, 4.49], [3.67, 3.67, 9.11], [4.8, 4.31, 4.11], [9.69, 7.66, 2.24], [0.6, 9.41, 4.07], [3.23, 5.72, 0.79], [6.25, 6.13, 5.19], [1.48, 1.33, 2.69], [8.1, 2.73, 0.29], [2.62, 5.24, 5.74], [2.82, 6.09, 8.33], [3.37, 9.29, 3.97], [9.66, 9.69, 0.32], [6.27, 1.2, 7.04], [9.26, 2.96, 7.4], [1.62, 6.32, 2.85], [6.64, 3.79, 8.34], [9.13, 2.45, 4.41], [6.27, 0.74, 1.72], [5.41, 6.77, 2.42], [6.75, 3.17, 2.93], [3.1, 1.28, 8.36], [4.7, 7.82, 6.67], [1.82, 8.78, 1.79], [5.98, 8.94, 4.46], [7.23, 8.7, 2.03], [8.41, 7.8, 5.59]], "Ti": [[2.87, 4.23, 7.29]]}}, "density": {"method": "The volume that VASP's r²SCAN+rVV10 gave after the learned potential's quench.", "known_error": "It was 4% from the measured density (root mean square) in 45 oxide glasses and dense films.", "g_per_cm3": 6.36}, "thermal_conductivity": {"method": "Calculated by the harmonic theory of Allen and Feldman, in r²SCAN+rVV10 without spin, by our plane-wave PAW DFT code. That relaxed the cell's atoms again at its volume, to 0.003 eV/Å, and found its force constants by perturbation theory, at 500 eV and Γ. They were interpolated to 4×4×4 wavevectors, with the long-ranged forces of the Born charges. A mode's diffusivity sums its couplings to the others by the heat flux, and we gave that sum's delta function a Gaussian's standard deviation of 1.3 meV, which is four spacings of the lower half of the modes. The modes have Bose–Einstein statistics, and the structure is frozen at every temperature. Anharmonicity, the long free paths of sound waves, any electrons' heat and a film's interfaces are left out.", "known_error": "It usually reads low, and it failed its check on films. For about 55 bulk oxide glasses at room temperature, it gave a median 0.8 of the measured value, and 0.65 to 1.1 for eight in ten. About a quarter of those were measured as diffusivities, which we multiplied by our own heat capacities. For 19 oxide and nitride films the median was 0.8 too, but that range was 0.5 to 1.6, and it predicted the changes between one laboratory's films no better than assuming none. In–Zn and In–Ga–Zn oxides read 0.45 to 0.75, and no oxide of Hf or Zr could be checked. Other temperatures are nearly unchecked, and the cold values can be much lower still, as Si₃N₄'s was at 100 K.", "at_300_k_w_per_m_k": 0.973, "along_x_y_and_z_at_300_k_w_per_m_k": [0.965, 1.0, 0.955], "by_temperature_w_per_m_k": {"100 K": 0.378, "150 K": 0.583, "200 K": 0.751, "250 K": 0.879, "300 K": 0.973, "400 K": 1.1, "500 K": 1.17, "600 K": 1.21}}, "dielectric_response": {"method": "Perturbation theory in r²SCAN+rVV10 by our DFT code, on a shifted 2×2×2 mesh, with the ions' part from the harmonic modes at Γ. One soft mode can dominate that part in a cell.", "known_error": "These weren't themselves checked against measurements. In 356 oxide cells both constants were a median 2% above those of a method in VASP, whose static constant erred by about 25% against measured oxides. That one was 1.6 to 1.8 times too high for five of nine films with much La or Zr, and only 0.4 to 0.6 of the four highest measured constants, those of Nb₂O₅, SrTa₂O₆, LaLuO₃ and a bismuth borate.", "electronic_dielectric_constant": 3.65, "static_dielectric_constant": 15.9, "mean_born_charges_e": {"Al": 3.0, "Hf": 4.81, "O": -2.19, "Ti": 4.28}}, "run_times": ["r²SCAN+rVV10 relaxation, perturbation theory with a field and Allen–Feldman sums in our DFT code (103 atoms): 922 s on 16 vCPUs (AMD EPYC)."]}